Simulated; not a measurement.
{"property": "XPS core-level shifts at a defect", "host": "Hf₀.₅Zr₀.₅O₂ in hafnia's polar orthorhombic form, with Hf and Zr in alternate (001) planes", "formula": "HfZrO4", "space_group": "Pc", "defect": "Mg on a site of Hf next to W on a site of Hf", "symbol": "Mg_Hf–W_Hf(0)", "charge": 0, "series": ["Core-level shifts of Mg in Hf₀.₅Zr₀.₅O₂ in hafnia's polar orthorhombic form, with Hf and Zr in alternate (001) planes", "Core-level shifts of W in Hf₀.₅Zr₀.₅O₂ in hafnia's polar orthorhombic form, with Hf and Zr in alternate (001) planes", "Core-level shifts of the host's atoms around a guest on a site of Hf next to W on a site of Hf in Hf₀.₅Zr₀.₅O₂ in hafnia's polar orthorhombic form, with Hf and Zr in alternate (001) planes"], "method": "Every value is calculated by DFT, and not measured, in the plane-wave PAW program VASP 6.6.1. The cell has 144 sites, on a lattice from r²SCAN in our DFT code, with one mean-value k-point, a cutoff of 410 eV and the PAW files Hf_sv_GW, Mg_GW, O, W_sv and Zr_sv. The start is the lowest state of this charge in an earlier search of many sites, shapes and spins, in r²SCAN and HSE06. Its relaxation is in the meta-GGA r²SCAN, as a closed shell. That state's bonds, charges and core levels are used to choose at most three atoms, within 5.5 Å of the defect. On that structure, r²SCAN, the screened hybrid HSE06 and the GGA PBEsol give each one's binding energy as the difference of two total energies (ΔSCF), without and with a whole core hole. Its electron leaves the cell, the valence electrons relax, and the atoms and the other core electrons are held. The hole has no spin, and there is no spin–orbit coupling. Such an energy holds a constant of the PAW file, so only its shift is given, from a reference in the same supercell. Our own code aligns each cell with the perfect one by its far atoms' core levels, and takes out the potential of a charged defect's images, as Kumagai and Oba's point charges (Phys. Rev. B 89, 195205) in the crystal's calculated static permittivity. Bader charges are from critic2, with the smooth valence density summed in the whole density's basins, so they can differ from all-electron ones. The warm-ups start from neutral atoms' density, which in a charged cell draws a harmless warning from VASP's mixer (BRMIX).", "definitions": "A positive shift is to a higher binding energy. It's that between two peaks of one sample, with one Fermi level, in the limit of few defects. A defect that moves the Fermi level also moves all the peaks together, which isn't counted. A charged defect's own potential is counted, with no screening by free carriers or by a nearby defect of the other sign. The initial-state part is from the Kohn–Sham core level in the ground state, and the screening part is the rest, which is negative where the electrons screen the hole better than at the reference. The final state is the one that an SCF with a closed shell reached, and there are no satellites, widths or intensities. Few atoms lie beside a dilute defect, so a shift doesn't show that its peak could be seen. A small v is a vacancy.", "lab_check": "This method missed its lab check, whose mark was a mean miss of 25%. On 36 shifts of a host's atom with one or two known bonds changed, r²SCAN's mean miss was 0.63 eV, or 56% of the measured shifts' mean size (59% in HSE06 and 52% in PBEsol). Of the 34 that were measured at 0.3 eV or more, it gave 33 the right sign and 1 almost no shift, but it gave the smaller shift of Si–H in silicon the wrong sign. All are lines of O, C, Si, Ge or As, so no metal's line was checked, and none was measured at a lone defect in a bulk crystal. They are of the same bond at a surface, at an interface or in a film, where its strain, screening and charge differ. Our shift was too large in 13 of the 14 where our defect was charged (mostly O–H), and too small in 15 of the 22 where it was neutral. On 6 shifts between two forms of a guest, mostly in heavily doped or implanted samples, r²SCAN's mean miss was 2.55 eV (89%), with every sign right. Most of that miss is from two shifts in SiO₂ between forms of opposite charge, which it made about 2.5 times too large.", "known_error": "In our tests in r²SCAN, a cell about twice as large moved 35 shifts at 16 charged defects by a mean 0.02 eV (1.5% of their mean size) and at most 0.08, and 12 shifts at 6 neutral ones by a mean 0.04 eV (6%) and at most 0.15, at a deep defect in silicon. A cutoff of 600 eV with harder PAW files for the light elements moved 20 shifts by a mean 0.01 eV (0.7%). Like atoms' core levels in the perfect cells differ by up to 0.04 eV, and mostly by under 0.01, so a shift of under 0.1 eV means little. Searching 61 defects again, with three times the random moves, found a lower state at 7 of their 183 stable charges (4%).", "notes": ["In our test on one pair of gas molecules, the frozen core of this PAW file for Mg made the Mg 2p shift 13% larger than all-electron ΔSCF's in PySCF."], "lines": [{"line": "Mg 2p", "atom": "Mg1", "which": "the defect's own Mg", "neighbours_in_r²SCAN": "7 O at 2.04 to 2.44 Å", "Bader_charge_in_r²SCAN_e": 1.71, "against": "the line of Mg_Hf(-2) in the same crystal", "shift_eV": {"r²SCAN": 0.35, "HSE06": 0.38, "PBEsol": 0.36}, "agreement_between_methods": "The three methods agree on the sign. They span 0.03 eV, or 8% of their mean size.", "parts_in_r²SCAN_eV": {"initial_state": 0.35, "screening": 0.0}, "alignment_and_images_included_in_r²SCAN_eV": 0.27, "reference_sites_in_r²SCAN": [{"neighbours": "7 O at 2.06 to 2.52 Å", "Bader_charge_e": 1.71}]}, {"line": "W 4f", "atom": "W2", "which": "the defect's own W", "neighbours_in_r²SCAN": "7 O at 1.79 to 2.22 Å", "Bader_charge_in_r²SCAN_e": 3.03, "against": "the line of W_Hf(+2) in the same crystal", "shift_eV": {"r²SCAN": -0.38, "HSE06": -0.41, "PBEsol": -0.37}, "agreement_between_methods": "The three methods agree on the sign. They span 0.04 eV, or 10% of their mean size.", "parts_in_r²SCAN_eV": {"initial_state": -0.43, "screening": 0.05}, "alignment_and_images_included_in_r²SCAN_eV": -0.38, "reference_sites_in_r²SCAN": [{"neighbours": "7 O at 1.84 to 2.19 Å", "Bader_charge_e": 3.06}]}, {"line": "O 1s", "atom": "O3", "which": "the O whose bonds the defect changes most, or one of several such, which is on or near a site of its own, 1.8 Å from the nearest part of the defect", "neighbours_in_r²SCAN": "1 W at 1.79 Å, 1 Zr at 2.33 Å and 1 Mg at 2.44 Å", "Bader_charge_in_r²SCAN_e": -1.08, "against": "the line of O on the same kind of site in the perfect crystal", "shift_eV": {"r²SCAN": 0.96, "HSE06": 1.01, "PBEsol": 0.88}, "shift_from_the_mean_line_of_all_its_sites_eV": {"r²SCAN": 0.74, "HSE06": 0.77, "PBEsol": 0.65}, "agreement_between_methods": "The three methods agree on the sign. They span 0.13 eV, or 14% of their mean size.", "parts_in_r²SCAN_eV": {"initial_state": 1.41, "screening": -0.45}, "alignment_and_images_included_in_r²SCAN_eV": -0.11, "reference_sites_in_r²SCAN": [{"share": 0.25, "neighbours": "2 Hf at 2.12 to 2.24 Å and 2 Zr at 2.15 to 2.26 Å", "Bader_charge_e": -1.34, "shift_from_the_mean_eV": 0.21}, {"share": 0.25, "neighbours": "2 Hf at 2.13 to 2.25 Å and 2 Zr at 2.13 to 2.26 Å", "Bader_charge_e": -1.34, "shift_from_the_mean_eV": 0.23}, {"is_this_atom's": true, "share": 0.25, "neighbours": "2 Hf at 2.04 to 2.13 Å and 1 Zr at 2.17 Å", "Bader_charge_e": -1.32, "shift_from_the_mean_eV": -0.22}, {"share": 0.25, "neighbours": "2 Zr at 2.04 to 2.16 Å and 1 Hf at 2.13 Å", "Bader_charge_e": -1.32, "shift_from_the_mean_eV": -0.22}]}], "structure_in_r²SCAN": {"shape": "One Mg lies on a 7-fold site of Hf, with 7 O at 2.04 to 2.44 Å. One W lies on a 7-fold site of Hf, with 7 O at 1.79 to 2.22 Å. Those two atoms are 3.84 Å apart.", "largest_force_eV_per_Å": 0.03, "triplet_above_the_closed_shell_at_this_structure_and_k_point_eV": 3.29, "nearest_and_most_shifted_atoms": {"columns": "atom, x, y and z (Å from the defect's middle), Bader charge (e), and initial-state shift (eV; Mg 2p, O 1s and W 4f) from its own site in the perfect crystal, or for one of the defect's own atoms from its reference", "rows": ["Mg1 -1.363 -1.351 0.054 +1.71 +0.35", "W2 1.363 1.351 -0.053 +3.03 -0.43", "O3 0.562 -0.093 -0.753 -1.08 +1.41", "O4 2.277 2.611 -1.244 -1.24 +0.86", "O5 1.820 0.400 1.607 -1.24 +0.71", "O6 0.101 2.290 1.141 -1.25 +0.72", "O7 3.073 0.421 -0.653 -1.25 +0.54", "O8 -2.195 0.305 -0.803 -1.35 -0.45", "O9 -2.725 -2.352 1.216 -1.36 -0.47", "O10 -0.750 -0.368 1.830 -1.33 -0.35", "O11 -0.209 2.314 -1.264 -1.30 +0.21", "O12 -0.187 -2.631 -1.310 -1.38 -0.35", "O13 2.623 2.694 1.189 -1.31 +0.22", "O14 -0.033 -2.758 1.250 -1.33 -0.33", "O15 -2.942 -2.441 -1.353 -1.32 -0.39", "O16 -3.418 0.354 1.793 -1.32 -0.03"]}, "references": {"Mg_Hf(-2)": "One Mg lies on a 7-fold site of Hf, with 7 O at 2.06 to 2.52 Å.", "W_Hf(+2)": "One W lies on a 7-fold site of Hf, with 7 O at 1.84 to 2.19 Å."}, "primitive_cell_Å": ["0.0000 5.0511 0.0000", "-0.0077 0.0000 5.0781", "5.2654 0.0000 -0.0080"], "supercell_matrix": [[-2, 1, -1], [1, -2, -1], [-1, -2, 1]], "nearest_image_Å": 12.5}, "run_times": ["r²SCAN relaxation in VASP, with core levels and a triplet's single point, 3 runs (144 atoms): 909 to 1,623 s each on 16 vCPUs (AMD EPYC, Intel Xeon).", "r²SCAN relaxation of the perfect cell in VASP, with core levels (144 atoms): 748 s on 16 vCPUs (AMD EPYC).", "r²SCAN single point in VASP, and its Bader charges in critic2, 4 runs (144 atoms): 228 to 316 s each on 16 vCPUs (AMD EPYC).", "r²SCAN single points without a core hole and with each, in VASP, from a semilocal warm-up, 4 runs (144 atoms): 659 to 1,190 s each on 16 vCPUs (AMD EPYC).", "HSE06 single point without a core hole, in VASP, from a semilocal warm-up, 4 runs (144 atoms): 1,276 to 1,508 s each on 16 vCPUs (AMD EPYC, Intel Xeon).", "HSE06 single point with a core hole, in VASP, from a semilocal warm-up, 9 runs (144 atoms): 953 to 2,622 s each on 16 vCPUs (AMD EPYC, Intel Xeon).", "PBEsol single points without a core hole and with each, in VASP, from a semilocal warm-up, 4 runs (144 atoms): 225 to 459 s each on 16 vCPUs (AMD EPYC, Intel Xeon).", "PBEsol single point without a core hole, in VASP, from a semilocal warm-up (144 atoms): 122 s on 16 vCPUs (AMD EPYC)."]}